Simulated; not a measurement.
{"material": "GaN with Yb on 33.3% of the cation sites, stress-free", "series": ["GaN with 16 X on cation sites, in a cell of 48 formula units, stress-free: the element X changes", "GaN with n Yb on cation sites, in a cell of 48 formula units, stress-free: the number n changes"], "method": "Plane-wave PAW DFT in our DFT code, with static nuclei, in a neutral periodic cell of 48 formula units, Ga32Yb16N48. Structures were searched with the learned potential PET-MAD, which also proposed the steps, and relaxed on r²SCAN+rVV10's forces at the k-point (¼, ¼, ¼). Values in r²SCAN, PBEsol and LDA are each relaxed again in that functional, on its own lattice, and HSE06's are single points on the r²SCAN+rVV10 structures. Energies, gaps and charges are taken on four k-points that include Γ, after a search for lower electronic states, which also tries spin in the main method, and in the others if the gap is narrow. A gap is between the last filled and the first empty level there, a defect's included. The smooth cutoff is centred at 570 eV, or 510 eV in HSE06. The cell's size and c/a are free, and it keeps its hexagonal shape. The cations are in one fixed quasi-random arrangement. The 4f shell of Yb is held in the core. Coordinations are Hoppe's effective ones, with their weighted bond lengths. The dopants' and vacancies' sites aren't searched again in the reversed state, so it can differ in energy. Uniform reversal is a climbing elastic band on which the columns of atoms along c are held in step. The atoms are otherwise free. A barrier is its top over the starting state. That top wasn't tested for a second unstable direction, so a lower way may lie beside it. The polarisation is half the charge that a reversal moves along c, by Berry phases. Those phases, and the images' and the reversed state's energies, are at (¼, ¼, ¼). The steepest slope is the field along c at which the band's own path would run downhill throughout. Nothing is relaxed in a field, so it only estimates the intrinsic coercive field. Real films switch by nuclei and moving walls, at lower fields. The free path holds no atoms, and its barrier depends on the cell's size. It was searched with PET-MAD, on which its way between the saddles rests. The other methods have only the saddle that is highest in the main one.", "known_errors": ["The checks against measurements give mean differences, for r²SCAN+rVV10 unless another method is named. Our marks were set beforehand. A value's is in brackets, and changes between compositions or stresses have to be within 50% of their size, with 80% going the right way.", "The polarisation, against the remanent one of AlScN, AlBN, AlYN, AlGdN, GaScN and ZnMgO films: 7% off on 15 values (mark 10%); the changes are 37% off; 6 of 6 go the right way. This met our marks.", "The steepest slope of a uniform reversal's energy against its polarisation, in stress-free cells, against alloy films' coercive fields: 4.0 times as large on 9 values (mark 50%). This missed our marks. In clamped AlScN it's 6 times. Films switch by nuclei and moving walls.", "That slope's relative changes, against those of coercive fields: the changes are 39% off; 12 of 14 go the right way. This met our marks.", "Barriers have no measured values. Other dopants weren't checked, nor the effects of vacancies.", "VASP's r²SCAN+rVV10 differs by 1% on 6 barriers (of 228 meV per formula unit on average).", "In undoped crystals, on 24 barriers (of 409 meV per formula unit on average), the differences from the RPA are 3% for r²SCAN+rVV10, 4% for r²SCAN, 8% for PBEsol, 4% for LDA and 2% for HSE06.", "The free path is searched twice, the second time harder, and the lower sound one is kept. ", "Our DFT code warns that the Berry phases' mesh is coarse, but 2×2×4 k-points changed 7 polarisations by 0.2% at most.", "Another quasi-random arrangement of the dopants changed 12 uniform barriers by 4% on average, and 19 meV per formula unit at most."], "starting_state": {"r²SCAN+rVV10": {"a_A": 3.37, "c_A": 5.265, "c_over_a": 1.562, "mean_u": 0.3887, "least_and_most_buckling_of_a_column_A": [0.37, 0.71], "volume_per_cation_site_A3": 25.9, "by_element": {"Ga": {"coordination": 4.0, "bond_A": 1.969, "bader_charge_e": 1.63}, "Yb": {"coordination": 4.0, "bond_A": 2.187, "bader_charge_e": 1.93}, "N": {"coordination": 3.7, "bond_A": 2.014, "bader_charge_e": -1.73}}}, "gap_eV": {"r²SCAN+rVV10": 2.37, "HSE06": 3.16}}, "uniform_reversal": {"by the layered hexagonal structure": {"motion": "Each buckled layer flattens, and buckles the other way.", "barrier_meV_per_formula_unit": {"r²SCAN+rVV10": 238.7, "r²SCAN": 247.9, "PBEsol": 218.8, "LDA": 223.4, "HSE06": 247.9}, "polarisation_uC_per_cm2": {"r²SCAN+rVV10": 109.4, "r²SCAN": 109.4, "PBEsol": 109.7, "LDA": 111.6}, "steepest_slope_as_a_field_there_and_back_MV_per_cm": {"r²SCAN+rVV10": [22.0, 22.1], "r²SCAN": [22.4, 22.4], "PBEsol": [20.5, 20.5], "LDA": [21.1, 21.2]}, "reversed_state's_energy_meV_per_formula_unit": {"r²SCAN+rVV10": 1.3, "r²SCAN": 1.4, "PBEsol": 1.3, "LDA": 1.3}, "r²SCAN+rVV10": {"anions'_mean_travel_against_the_cations_A": 1.171, "effective_charge_of_an_anion_over_that_travel_e": -3.02, "images": {"charge_switched_uC_per_cm2": [0.0, 6.1, 15.0, 28.5, 49.3, 77.4, 109.7, 141.5, 169.3, 190.0, 203.7, 212.7, 218.8], "energy_meV_per_formula_unit": [0.0, 8.8, 37.4, 85.5, 149.2, 211.7, 238.3, 212.6, 151.5, 88.1, 39.7, 10.5, 1.3], "largest_force_left_eV_per_A": 0.03}}, "top": {"r²SCAN+rVV10": {"a_A": 3.514, "c_A": 4.713, "c_over_a": 1.341, "mean_u": 0.5002, "least_and_most_buckling_of_a_column_A": [-0.01, 0.02], "volume_per_cation_site_A3": 25.21, "by_element": {"Ga": {"coordination": 3.7, "bond_A": 1.993, "bader_charge_e": 1.64}, "Yb": {"coordination": 4.7, "bond_A": 2.222, "bader_charge_e": 1.93}, "N": {"coordination": 3.8, "bond_A": 2.052, "bader_charge_e": -1.74}}}, "gap_eV": {"r²SCAN+rVV10": 1.52, "HSE06": 2.25}}}}, "lowest_free_path_found": {"search": "PET-MAD relaxed 10 paths, towards 1 reversed state. The one that was kept, by its r²SCAN+rVV10 top, began as the route by the layered hexagonal structure, taken by single columns. It has 15 high summits in PET-MAD, of which r²SCAN+rVV10 refined 1.", "barrier_meV_per_formula_unit": {"r²SCAN+rVV10": 66.4, "r²SCAN": 63.3, "PBEsol": 62.6, "LDA": 65.8, "HSE06": 59.4}, "r²SCAN+rVV10": {"barrier_eV_per_cell": 3.19, "barrier_over_the_lowest_uniform_one": 0.28, "columns_at_the_top": {"under a fifth of the way": 14, "on their way": 1, "over four fifths of the way": 9}}, "top": {"r²SCAN+rVV10": {"a_A": 3.386, "c_A": 5.279, "c_over_a": 1.559, "mean_u": 0.4697, "least_and_most_buckling_of_a_column_A": [-0.7, 0.72], "volume_per_cation_site_A3": 26.21, "by_element": {"Ga": {"coordination": 3.9, "bond_A": 1.96, "bader_charge_e": 1.63}, "Yb": {"coordination": 4.1, "bond_A": 2.204, "bader_charge_e": 1.94}, "N": {"coordination": 3.6, "bond_A": 2.009, "bader_charge_e": -1.73}}}, "gap_eV": {"r²SCAN+rVV10": 2.03, "HSE06": 2.8}}}, "changes": {"from": "GaN, stress-free", "the barrier to uniform reversal by the layered hexagonal structure, in meV per formula unit": {"r²SCAN+rVV10": -251.5, "r²SCAN": -247.5, "PBEsol": -249.3, "LDA": -263.6, "HSE06": -241.8, "methods_agree_on_the_sign": "yes"}, "the barrier on the lowest free path found, in meV per formula unit": {"r²SCAN+rVV10": -59.8, "r²SCAN": -56.7, "PBEsol": -55.9, "LDA": -60.8, "HSE06": -57.0, "methods_agree_on_the_sign": "yes"}, "the polarisation that reverses by the layered hexagonal structure, in μC/cm²": {"r²SCAN+rVV10": -24.8, "r²SCAN": -24.1, "PBEsol": -24.0, "LDA": -25.0, "methods_agree_on_the_sign": "yes"}}, "r²SCAN+rVV10_structure_at_the_top_by_the_layered_hexagonal_structure": {"cell_A": [[10.543, 0.0, 0.0], [0.0, 12.174, 0.0], [0.0, 0.0, 9.426]], "fractional_positions": {"Ga": "0.9996 0.0204 0.9663; 0.1612 0.2506 0.9673; 0.9980 0.1587 0.2328; 0.9923 0.0070 0.4766; 0.1550 0.2499 0.4751; 0.9911 0.1733 0.7110; 0.1551 0.4162 0.7138; 0.9958 0.6757 0.2204; 0.1551 0.9247 0.2258; 0.9875 0.4997 0.4714; 0.9929 0.6695 0.7170; 0.1581 0.9244 0.7172; 0.3290 0.1644 0.2250; 0.5001 0.4059 0.2337; 0.5086 0.2440 0.4742; 0.3368 0.4940 0.9717; 0.5059 0.7375 0.9651; 0.5085 0.9184 0.2236; 0.5116 0.7505 0.4796; 0.5105 0.9110 0.7209; 0.8358 0.2505 0.9725; 0.6731 0.1576 0.2309; 0.6740 0.9958 0.4765; 0.8303 0.2456 0.4726; 0.6755 0.1637 0.7190; 0.8340 0.4154 0.7149; 0.6621 0.4983 0.9749; 0.8406 0.9224 0.2262; 0.6721 0.4973 0.4734; 0.8306 0.7536 0.4761; 0.6794 0.6681 0.7167; 0.8402 0.9234 0.7168", "Yb": "0.1611 0.4082 0.2222; 0.9960 0.4969 0.9599; 0.1614 0.7606 0.9703; 0.1535 0.7554 0.4714; 0.3337 0.9962 0.9744; 0.5048 0.2512 0.9865; 0.3395 0.9994 0.4690; 0.3266 0.1717 0.7194; 0.5135 0.4151 0.7208; 0.3396 0.6674 0.2209; 0.3334 0.4896 0.4735; 0.3377 0.6683 0.7227; 0.6728 0.9998 0.9693; 0.8271 0.4089 0.2282; 0.8299 0.7593 0.9635; 0.6702 0.6668 0.2303", "N": "0.9960 0.0031 0.2286; 0.1616 0.2286 0.2313; 0.9935 0.1672 0.4782; 0.1429 0.4118 0.4673; 0.9997 0.0096 0.7146; 0.1439 0.2591 0.7123; 0.9981 0.1793 0.9663; 0.1787 0.4100 0.9713; 0.9929 0.5192 0.2185; 0.1556 0.7604 0.2218; 0.9792 0.6588 0.4816; 0.1495 0.9320 0.4660; 0.9959 0.5011 0.7159; 0.1537 0.7614 0.7196; 0.9963 0.6685 0.9572; 0.1473 0.9360 0.9774; 0.3398 0.9995 0.2236; 0.5001 0.2410 0.2308; 0.3327 0.1823 0.4743; 0.5185 0.4044 0.4782; 0.3335 0.9871 0.7207; 0.5184 0.2376 0.7264; 0.3180 0.1740 0.9704; 0.5009 0.4266 0.9722; 0.3445 0.4857 0.2294; 0.5048 0.7659 0.2272; 0.3450 0.6733 0.4730; 0.5212 0.9093 0.4829; 0.3194 0.4879 0.7159; 0.5227 0.7501 0.7177; 0.3418 0.6569 0.9708; 0.5047 0.8925 0.9623; 0.6710 0.9959 0.2279; 0.8364 0.2308 0.2362; 0.6677 0.1591 0.4660; 0.8315 0.4120 0.4746; 0.6738 0.0020 0.7182; 0.8293 0.2518 0.7091; 0.6857 0.1725 0.9837; 0.8151 0.4084 0.9692; 0.6491 0.4893 0.2331; 0.8456 0.7648 0.2250; 0.6719 0.6646 0.4741; 0.8360 0.9175 0.4793; 0.6881 0.5106 0.7145; 0.8344 0.7581 0.7156; 0.6601 0.6546 0.9717; 0.8549 0.9333 0.9644"}}, "run_times": ["one route's r²SCAN+rVV10 relaxations and elastic bands in our DFT code, with starts and steps from PET-MAD (96 atoms): 1,490 s on 8 vCPUs (Intel Xeon).", "a search for paths with PET-MAD, and its r²SCAN+rVV10 saddles in our DFT code, 2 runs (96 atoms): 1,992 to 5,068 s each on 16 vCPUs (AMD EPYC, Intel Xeon).", "r²SCAN+rVV10 single points in our DFT code, with a search for lower electronic states and Bader charges (96 atoms): 1,359 s on 8 vCPUs (Intel Xeon).", "the phases, bands and saddle relaxed again in r²SCAN, in our DFT code, with steps from PET-MAD (96 atoms): 703 s on 8 vCPUs (AMD EPYC).", "r²SCAN single points in our DFT code, with a search for lower electronic states (96 atoms): 409 s on 8 vCPUs (Intel Xeon).", "the phases, bands and saddle relaxed again in PBEsol, in our DFT code, with steps from PET-MAD (96 atoms): 561 s on 8 vCPUs (Intel Xeon).", "PBEsol single points in our DFT code, with a search for lower electronic states (96 atoms): 296 s on 8 vCPUs (Intel Xeon).", "the phases, bands and saddle relaxed again in LDA, in our DFT code, with steps from PET-MAD (96 atoms): 672 s on 8 vCPUs (Intel Xeon).", "LDA single points in our DFT code, with a search for lower electronic states (96 atoms): 365 s on 8 vCPUs (Intel Xeon).", "HSE06 single points in our DFT code, with a search for lower electronic states (96 atoms): 1,964 s on 16 vCPUs (Intel Xeon).", "r²SCAN+rVV10 single points in our DFT code, with a search for lower electronic states and Berry phases (96 atoms): 771 s on 8 vCPUs (Intel Xeon).", "r²SCAN single points in our DFT code, with a search for lower electronic states and Berry phases (96 atoms): 750 s on 8 vCPUs (Intel Xeon).", "PBEsol single points in our DFT code, with a search for lower electronic states and Berry phases (96 atoms): 523 s on 8 vCPUs (AMD EPYC).", "LDA single points in our DFT code, with a search for lower electronic states and Berry phases (96 atoms): 596 s on 8 vCPUs (Intel Xeon)."]}